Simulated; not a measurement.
{"material": "amorphous SiO₂/largely crystalline HfO₂ with an oxide layer of 75% Ba and 25% Mg", "family": "dipole layers between amorphous silica and largely crystalline hafnia", "design": {"dopant": "Ba", "codopant": "Mg", "share": 25}, "added_cations_1e14_per_cm2": {"Ba": 5.44, "Mg": 1.81}, "method": "Learned potentials made this structure. NEP89 quenched the two films, and PET-MAD relaxed them, and then, with every mass set to 25 u, melted the middle of the stack at 5000 K, held it at 3200 K for 4.5 ps, cooled it to 1400 K in 9 ps and then to 100 K, and relaxed it. r²SCAN at 500 eV (PAW, Γ point, dipole correction) then relaxed it for up to 12 steps, towards 0.12 eV/Å. Atoms tagged 0 stayed where the potentials put them, and those tagged 2 moved as one body. The undoped stacks' and crystalline oxides' values were calculated beforehand in the DFT code, with the same PAW files. A threshold shift is the vacuum step of a blank, which is the same stack with a layer of HfO₂, less this stack's.", "check_against_measurements": "This method missed its check: for six elements, differences between mean shifts were 0.32 V off, where 0.25 was allowed and predicting no change gives 0.44. That supports a large change's direction, and not its size. The other quantities are unchecked. No measured shift was compared for Ba.", "limits": "There is no silicon channel, gate metal or fixed charge, and the layer was put at the interface by hand. The potentials have no explicit long-range electrostatics. PET-MAD's energies favour large dipoles more than r²SCAN's do, so it probably exaggerates differences between layers. The slab's free faces can set its gap. The melt's height is fixed by an assumed volume for each oxide, which the added thickness mostly repeats.", "note": "This is one small glass. Its step scatters from glass to glass by 0.6 to 1.2 V, depending on the layer, so only the mean of many is a prediction. A state's shares are as the DFT code divides it among the atoms, and another division would give other shares.", "zero_of_the_shifts": "The blank only adds HfO₂ to HfO₂, which should shift nothing, yet its vacuum step lies 0.26 ± 0.05 V from that of the stack with no layer, for an unknown cause. So the zero of these shifts is unsure by about that much, and those from the blank were mostly more negative than the measured ones.", "threshold_shift_of_all_cells_V": {"mean": -1.314, "standard_error": 0.082, "cells": 126, "mean_from_the_stack_with_no_layer": -1.048}, "r2SCAN": {"vacuum_step_hafnia_less_silica_eV": 0.996, "slab_gap_eV": 3.227, "highest_filled_state_shares": {"O": 0.95, "Si": 0.0, "Hf": 0.04, "Ba": 0.0, "Mg": 0.0}, "lowest_empty_state_shares": {"O": 0.69, "Si": 0.23, "Hf": 0.0, "Ba": 0.07, "Mg": 0.01}, "threshold_shift_V": -1.77, "largest_force_left_eV_per_angstrom": 0.079, "dopants": {"Ba": {"effective_coordination_number": 4.91, "oxygen_bond_angstrom": 2.673, "share_of_its_oxygens_on_Si": 0.46, "share_of_its_oxygens_on_Hf": 0.62}, "Mg": {"effective_coordination_number": 3.9, "oxygen_bond_angstrom": 1.956, "share_of_its_oxygens_on_Si": 0.5, "share_of_its_oxygens_on_Hf": 0.5}}, "Si_O_Si_bridges": 43, "oxygens_on_one_Si": 10, "O_O_bonds": 0}, "structure_from_the_learned_potentials": {"cell_angstrom": [10.5, 10.5, 29.0], "elements": "O O O O O O Si O O O O Si O Si O O O O O O Si Si O O O Si O O Si Si O O Si O O O Si Si O O O Si O Si O Si O O O O O Si Si Si O O Si Si O Si O Si O Si O O O Si O O O Si O O O Hf O O O Hf Hf Hf O O O Hf Hf O O O O O O O O O O O Hf O O Hf O Hf O Hf O O Hf Hf O O Hf O O Hf Hf Hf O O O O O Hf Hf Hf O O O O O O Hf O O O Hf Hf O O Hf Hf O O O O Ba Ba O Mg Ba O Ba Ba Mg O O Ba O O", "tags": "1000110101101101010001000110101111010011010010111001100011011011001000101211222212112122121222211111122121122121211221122221211112122112111222121111111111111111", "positions_angstrom": [[1.764, 4.18, 14.845], [0.661, 9.747, 8.027], [6.392, 0.08, 5.762], [7.056, 6.276, 7.652], [5.468, 8.609, 14.829], [6.527, 4.491, 9.529], [3.548, 4.322, 8.273], [5.648, 0.551, 13.586], [1.014, 5.761, 5.404], [1.896, 9.362, 10.629], [6.103, 8.65, 12.399], [2.032, 4.522, 5.703], [5.622, 6.118, 11.504], [7.737, 8.953, 9.342], [0.21, 8.219, 5.909], [8.679, 2.095, 9.328], [8.786, 9.761, 6.751], [3.959, 5.222, 9.569], [6.623, 9.384, 8.176], [3.448, 2.837, 8.921], [7.683, 5.137, 8.582], [5.657, 7.701, 11.17], [4.848, 4.446, 7.304], [6.923, 8.059, 5.826], [3.56, 4.6, 5.051], [9.898, 6.795, 9.226], [5.024, 3.575, 11.497], [0.083, 6.417, 7.815], [1.498, 10.261, 9.345], [8.781, 2.547, 7.776], [9.108, 8.201, 8.958], [0.774, 5.254, 12.535], [2.954, 8.627, 11.632], [3.65, 9.468, 12.857], [0.452, 0.403, 5.648], [2.089, 1.31, 18.36], [10.4, 6.648, 6.205], [6.131, 1.59, 6.329], [9.681, 4.96, 14.639], [9.965, 7.608, 12.715], [1.228, 3.154, 5.254], [0.424, 4.374, 13.845], [7.602, 1.926, 6.888], [0.953, 1.858, 6.215], [0.498, 6.819, 10.386], [5.069, 4.354, 5.697], [8.774, 5.715, 9.632], [6.864, 7.892, 10.148], [0.183, 2.81, 13.415], [2.431, 1.623, 6.824], [10.278, 2.245, 7.269], [5.224, 9.517, 13.548], [9.29, 1.023, 10.391], [3.51, 1.493, 8.016], [5.62, 2.829, 5.377], [5.017, 1.381, 7.482], [2.067, 4.888, 16.297], [9.375, 1.794, 13.488], [8.871, 6.285, 5.719], [5.247, 4.805, 10.548], [0.362, 0.761, 10.05], [7.275, 6.494, 6.06], [8.314, 2.398, 14.547], [0.636, 6.795, 12.019], [2.263, 4.556, 7.315], [8.531, 4.134, 7.644], [8.242, 10.255, 10.205], [10.399, 9.663, 6.581], [6.222, 5.468, 5.305], [3.064, 0.186, 8.826], [2.124, 7.437, 12.327], [7.186, 9.444, 6.641], [7.52, 9.048, 19.573], [4.0, 10.158, 23.937], [4.098, 6.614, 20.271], [9.157, 7.929, 19.822], [9.237, 2.511, 21.935], [7.497, 7.718, 23.891], [7.502, 10.16, 23.94], [5.748, 3.759, 23.519], [5.818, 2.597, 19.764], [7.499, 1.1, 22.414], [9.77, 9.078, 17.965], [7.499, 1.424, 20.28], [3.998, 2.465, 23.886], [0.527, 10.499, 18.825], [4.003, 6.345, 22.414], [9.25, 10.481, 22.126], [2.292, 6.436, 18.537], [3.997, 4.908, 23.945], [0.47, 9.072, 20.228], [2.243, 2.505, 21.934], [0.503, 4.905, 23.949], [9.245, 7.759, 21.934], [5.752, 10.482, 22.122], [9.536, 1.262, 18.172], [0.946, 8.908, 15.432], [5.66, 4.023, 18.204], [2.198, 2.66, 19.848], [5.777, 6.58, 18.276], [9.289, 4.028, 17.943], [5.752, 9.01, 23.512], [5.745, 2.508, 21.931], [4.127, 5.402, 18.576], [7.498, 4.91, 23.949], [9.175, 2.575, 19.689], [7.282, 4.945, 16.305], [0.493, 2.463, 23.89], [9.247, 3.76, 23.524], [5.734, 8.077, 19.722], [5.751, 5.229, 22.13], [3.989, 1.378, 20.23], [7.5, 6.348, 22.419], [3.765, 3.893, 19.824], [3.954, 9.158, 20.075], [2.253, 9.007, 23.512], [0.503, 6.342, 22.417], [10.256, 7.793, 16.531], [7.541, 3.848, 19.801], [2.259, 7.754, 21.927], [7.492, 2.466, 23.892], [4.007, 7.716, 23.885], [9.251, 5.232, 22.137], [2.291, 7.99, 19.87], [3.999, 1.096, 22.412], [0.404, 5.289, 18.609], [0.396, 6.527, 20.255], [9.27, 6.593, 18.15], [0.484, 3.8, 19.941], [0.508, 7.713, 23.884], [5.636, 1.388, 18.168], [2.251, 5.227, 22.127], [9.25, 9.011, 23.517], [0.453, 1.326, 20.36], [7.567, 6.558, 20.222], [0.501, 10.154, 23.943], [7.42, 5.243, 18.321], [3.976, 0.13, 18.41], [1.757, 3.933, 17.585], [2.248, 10.479, 22.123], [0.498, 1.095, 22.416], [2.249, 3.758, 23.52], [5.253, 9.114, 17.972], [5.752, 7.757, 21.927], [0.94, 6.076, 16.467], [8.785, 8.207, 15.368], [1.533, 1.118, 15.609], [5.988, 1.437, 11.288], [4.19, 8.162, 10.67], [8.794, 3.825, 15.933], [7.444, 10.143, 17.159], [2.147, 9.266, 18.209], [3.433, 8.115, 16.114], [7.368, 6.508, 14.22], [10.038, 9.016, 13.995], [9.965, 0.384, 13.934], [3.759, 0.496, 16.395], [5.365, 2.626, 15.882], [3.629, 5.297, 16.426], [8.903, 1.617, 11.863]]}, "structure_after_r2SCAN": {"cell_angstrom": [10.5, 10.5, 29.0], "elements": "O O O O O O Si O O O O Si O Si O O O O O O Si Si O O O Si O O Si Si O O Si O O O Si Si O O O Si O Si O Si O O O O O Si Si Si O O Si Si O Si O Si O Si O O O Si O O O Si O O O Hf O O O Hf Hf Hf O O O Hf Hf O O O O O O O O O O O Hf O O Hf O Hf O Hf O O Hf Hf O O Hf O O Hf Hf Hf O O O O O Hf Hf Hf O O O O O O Hf O O O Hf Hf O O Hf Hf O O O O Ba Ba O Mg Ba O Ba Ba Mg O O Ba O O", "tags": "1000110101101101010001000110101111010011010010111001100011011011001000101211222212112122121222211111122121122121211221122221211112122112111222121111111111111111", "positions_angstrom": [[1.574, 3.895, 14.684], [0.661, 9.747, 8.027], [6.392, 0.08, 5.762], [7.056, 6.276, 7.652], [5.264, 8.337, 14.639], [6.513, 4.515, 9.521], [3.548, 4.322, 8.273], [5.47, 0.462, 13.708], [1.014, 5.761, 5.404], [1.818, 9.3, 10.582], [5.985, 8.803, 12.253], [2.032, 4.522, 5.703], [5.577, 6.152, 11.498], [7.723, 8.901, 9.333], [0.21, 8.219, 5.909], [8.659, 2.076, 9.299], [8.786, 9.761, 6.751], [3.952, 5.212, 9.571], [6.623, 9.384, 8.176], [3.448, 2.837, 8.921], [7.683, 5.137, 8.582], [5.587, 7.73, 11.116], [4.848, 4.446, 7.304], [6.923, 8.059, 5.826], [3.56, 4.6, 5.051], [9.907, 6.761, 9.233], [5.074, 3.595, 11.528], [0.083, 6.417, 7.815], [1.485, 10.262, 9.343], [8.781, 2.547, 7.776], [9.102, 8.158, 8.958], [0.74, 5.098, 12.443], [2.866, 8.548, 11.576], [3.515, 9.44, 12.777], [0.452, 0.403, 5.648], [1.805, 0.938, 18.161], [10.4, 6.648, 6.205], [6.131, 1.59, 6.329], [9.471, 4.713, 14.42], [9.882, 7.436, 12.534], [1.228, 3.154, 5.254], [0.268, 4.16, 13.682], [7.602, 1.926, 6.888], [0.953, 1.858, 6.215], [0.571, 6.702, 10.311], [5.069, 4.354, 5.697], [8.771, 5.696, 9.637], [6.816, 7.85, 10.106], [0.054, 2.612, 13.204], [2.431, 1.623, 6.824], [10.278, 2.245, 7.269], [5.053, 9.434, 13.517], [9.254, 0.98, 10.337], [3.51, 1.493, 8.016], [5.62, 2.829, 5.377], [5.017, 1.381, 7.482], [1.845, 4.593, 16.138], [9.272, 1.592, 13.359], [8.871, 6.285, 5.719], [5.245, 4.817, 10.558], [0.341, 0.764, 10.029], [7.275, 6.494, 6.06], [8.187, 2.135, 14.402], [0.617, 6.645, 11.953], [2.263, 4.556, 7.315], [8.531, 4.134, 7.644], [8.228, 10.209, 10.147], [10.399, 9.663, 6.581], [6.222, 5.468, 5.305], [3.064, 0.186, 8.826], [2.085, 7.33, 12.282], [7.186, 9.444, 6.641], [7.223, 8.658, 19.385], [3.696, 9.756, 23.726], [3.81, 6.244, 20.068], [8.867, 7.548, 19.622], [8.932, 2.109, 21.725], [7.192, 7.316, 23.681], [7.198, 9.758, 23.729], [5.443, 3.357, 23.309], [5.536, 2.215, 19.575], [7.195, 0.698, 22.204], [9.469, 8.693, 17.78], [7.206, 1.036, 20.049], [3.694, 2.063, 23.676], [0.238, 10.112, 18.623], [3.698, 5.943, 22.203], [8.945, 10.079, 21.915], [2.001, 6.051, 18.359], [3.693, 4.506, 23.734], [0.177, 8.69, 20.03], [1.938, 2.103, 21.724], [0.198, 4.503, 23.739], [8.94, 7.357, 21.723], [5.447, 10.08, 21.912], [9.266, 0.886, 17.952], [0.659, 8.607, 15.308], [5.385, 3.665, 18.034], [1.918, 2.279, 19.663], [5.491, 6.212, 18.079], [9.016, 3.655, 17.74], [5.448, 8.608, 23.301], [5.441, 2.106, 21.721], [3.844, 5.035, 18.408], [7.193, 4.508, 23.738], [8.893, 2.182, 19.483], [7.005, 4.604, 16.101], [0.188, 2.061, 23.679], [8.942, 3.358, 23.313], [5.438, 7.702, 19.529], [5.447, 4.827, 21.919], [3.699, 0.993, 20.02], [7.195, 5.946, 22.209], [3.473, 3.513, 19.636], [3.658, 8.79, 19.884], [1.949, 8.605, 23.302], [0.199, 5.94, 22.206], [9.956, 7.441, 16.332], [7.272, 3.463, 19.6], [1.954, 7.352, 21.717], [7.188, 2.065, 23.682], [3.702, 7.314, 23.674], [8.947, 4.831, 21.926], [2.002, 7.62, 19.674], [3.695, 0.694, 22.201], [0.116, 4.916, 18.419], [0.076, 6.14, 20.04], [8.98, 6.217, 17.923], [0.206, 3.416, 19.722], [0.204, 7.311, 23.673], [5.334, 1.03, 17.96], [1.947, 4.825, 21.916], [8.946, 8.61, 23.306], [0.158, 0.938, 20.147], [7.28, 6.16, 19.996], [0.196, 9.752, 23.732], [7.134, 4.882, 18.157], [3.688, -0.24, 18.225], [1.53, 3.585, 17.376], [1.943, 10.077, 21.913], [0.194, 0.693, 22.206], [1.944, 3.357, 23.309], [4.956, 8.741, 17.777], [5.448, 7.356, 21.717], [0.694, 5.753, 16.267], [8.505, 7.909, 15.15], [1.296, 0.879, 15.512], [6.006, 1.384, 11.47], [4.102, 8.109, 10.598], [8.582, 3.567, 15.75], [7.156, 9.798, 17.008], [1.861, 8.888, 18.012], [3.157, 7.815, 15.911], [7.04, 6.184, 14.119], [9.796, 8.787, 13.861], [9.86, 0.155, 13.687], [3.468, 0.105, 16.193], [5.075, 2.364, 15.764], [3.404, 5.0, 16.25], [8.743, 1.545, 11.764]]}, "run_times": ["melt and quench of 2 cells with the learned potential PET-MAD, 64 runs (160 atoms): 1,938 to 5,224 s each on 4 vCPUs (AMD EPYC, Intel Xeon).", "r²SCAN relaxation, 127 runs (160 atoms): 118 to 1,087 s each on 16 vCPUs (AMD EPYC, Intel Xeon).", "HSE06 single point, 4 runs (160 atoms): 480 to 941 s each on 16 vCPUs (AMD EPYC, Intel Xeon)."]}